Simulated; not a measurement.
{"formula": "VCoGe", "space_group": "F-43m", "property": "large polarons", "method": {"name": "r²SCAN, by Fröhlich's model and Feynman's solution of it, from the band masses, the Born charges and the vibrations at Γ", "program": "dft", "known_error": "In our tests on six simple semiconductors and halides, the electrons' coupling lay within 20% of the value that follows from measurements in five (listed by Devreese, arXiv:cond-mat/0004497) and was half of it in CuCl (whose measured phonon we took from memory), and holes, edges of d or f bands and compounds of Pb, Bi or Po weren't tested."}, "notes": ["Masses are in electron masses, at the polar phonons' energy from each band edge, and α is the Fröhlich coupling. The model leaves out short-range forces, which can trap a carrier whatever its α.", "The remaining notes are on the crystal's structure and ground state.", "In an intermetallic compound, boride, carbide or silicide of a transition metal, the gap in r²SCAN can be too wide as well as too narrow."], "caution": "Some of these results are doubtful; see the notes after them.", "structure": {"cell": {"a": 5.469}, "sites": [["V", "4a", 0, 0, 0], ["Co", "4c", 0.25, 0.25, 0.25], ["Ge", "4b", 0.5, 0.5, 0.5]], "relaxed_in": "r²SCAN", "starting_structure": "a calculated one from the Open Quantum Materials Database"}, "values": {"electron_frohlich_coupling": 0.184, "electron_polaron_binding_meV": 8.6, "electron_polaron_mass_m_e": 0.47, "hole_frohlich_coupling": 0.315, "hole_polaron_binding_meV": 15, "hole_polaron_mass_m_e": 1.6, "mean_longitudinal_polar_phonon_meV": 47}, "ground_state": {"method": "r²SCAN", "program": "dft", "energy_above_hull_meV_per_atom": 0, "magnetic_order": "none"}, "notes_on_the_results": {"notes": ["ε∞ is 24.94 and ε₀ is 40.1, and 1/ε∞ − 1/ε₀, as a mean over directions, is 0.0151. The longitudinal polar modes that screen most lie at about 47 meV.", "Electrons, at X: the conductivity mass is 0.45, and α uses ⟨√m⟩² = 0.50. Summed over the polar modes, α is 0.18, and with a mean phonon of 47 meV the length √(ħ/2mω) is 12.7 Å. The polaron is bound by 8.6 meV, and its mass is 0.47. With the band's anisotropy, the coupling is taken to add to the polaron's mass as α = 0.21 would in a round band. By direction and band, the masses run from about 0.33 to 1.5 or more, so one mass stands for them only roughly.", "Holes, at L: the conductivity mass is 1.5, and α uses ⟨√m⟩² = 1.5, over 2 bands. Summed over the polar modes, α is 0.31, and with a mean phonon of 47 meV the length √(ħ/2mω) is 7.4 Å. The polaron is bound by 14.7 meV, and its mass is 1.6. Another valley at W, 0.06 eV further from the gap, is left out.", "With so narrow a calculated gap, ε∞ and a light band's mass can be far off, and the polarons' values with them."]}, "run_times": {"this_property": ["r²SCAN DFPT Γ-point phonons, permittivity and Born charges with their ground state (3 atoms, 7×7×7 k-mesh, further k-points of its own for the field's response): 19 s on 4 vCPUs (Intel Xeon).", "r²SCAN single point with band energies, 5 runs (3 atoms, 8×8×8 k-mesh): from 3 s (bands at 4 k-points) to 18 s (bands at 13 k-points) on 4 vCPUs, summing to 45 s.", "Together these used 4.3 vCPU-minutes."]}}